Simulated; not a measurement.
{"series": "Sc at charge 0 in amorphous films", "what_changes": "the film", "about": "These values are gathered from the members' own records, and the series may have further members that aren't given here. A pair of members is compared in the methods that have both. The methods disagree on it if two put it in opposite orders, each by more than any stated margin, and it's otherwise too close to tell if one is within that margin. Signs are counted likewise. A percentage is null where the mean size is within the margin. Agreement between methods doesn't show that they're right.", "quantities": [{"quantity": "the barrier to moving 10 Å from the lowest site, in eV", "methods_and_checks": ["Plane-wave PAW DFT, at Γ, as means over one to four periodic amorphous cells. The cells were quenched by a learned potential, or built by bond switching with an assumed chemistry and annealed by one, and then relaxed by DFT. r²SCAN found the structures. The other methods are single points at its lowest sites and its one or two highest tops, and may themselves prefer others. DD-PBE0 is PBE0 with 1/ε∞ of exact exchange. The guest is one added atom, and a charge is the whole cell's. The barriers missed their check, as singly charged ions' barriers in SiO₂ and As₂Se₃ were about a quarter too low, and most other films and charges are unchecked. Cells scatter by about 20%, and barriers over 2.8 eV are usually too high, as lower chains are missed."], "members": [{"member": "amorphous GeS₂", "note": "r²SCAN's cells give 1.77 and 2.04. Some have doubts on their state or path.", "r²SCAN": 1.9, "r²SCAN+rVV10": 1.89, "PBEsol": 1.74, "HSE06": 2.01, "DD-PBE0": 2.02}, {"member": "amorphous SiBCN with 8% H", "note": "r²SCAN's cells give 3.45, 4.12 and 3.22. Some have doubts on their state or path.", "r²SCAN": 3.59, "r²SCAN+rVV10": 3.62, "PBEsol": 3.46, "HSE06": 3.5, "DD-PBE0": 3.51}, {"member": "hydrogenated amorphous carbon (a-C:H) with 36% H", "note": "r²SCAN's cells give 2.32 and 3.31. Some have doubts on their state or path.", "r²SCAN": 2.81, "r²SCAN+rVV10": 2.8, "PBEsol": 2.8, "HSE06": 2.97, "DD-PBE0": 3.01}], "agreement": {"margin": 0.15, "all methods": {"on_each_member's_sign": {"agree": 3, "disagree": 0}, "on_each_pair's_order": {"agree": 3, "disagree": 0}}, "r²SCAN+rVV10 against r²SCAN": {"on_each_member's_sign": {"agree": 3, "disagree": 0}, "on_each_pair's_order": {"agree": 3, "disagree": 0}, "mean_difference": 0.00333, "mean_absolute_difference_as_percent_of_the_mean_size": 0.6, "mean_absolute_difference_in_changes_between_members_as_percent_of_their_mean_size": 2.4}, "PBEsol against r²SCAN": {"on_each_member's_sign": {"agree": 3, "disagree": 0}, "on_each_pair's_order": {"agree": 3, "disagree": 0}, "mean_difference": -0.1, "mean_absolute_difference_as_percent_of_the_mean_size": 3.6, "mean_absolute_difference_in_changes_between_members_as_percent_of_their_mean_size": 8.9}, "HSE06 against r²SCAN": {"on_each_member's_sign": {"agree": 3, "disagree": 0}, "on_each_pair's_order": {"agree": 3, "disagree": 0}, "mean_difference": 0.06, "mean_absolute_difference_as_percent_of_the_mean_size": 4.3, "mean_absolute_difference_in_changes_between_members_as_percent_of_their_mean_size": 14.8}, "DD-PBE0 against r²SCAN": {"on_each_member's_sign": {"agree": 3, "disagree": 0}, "on_each_pair's_order": {"agree": 3, "disagree": 0}, "mean_difference": 0.08, "mean_absolute_difference_as_percent_of_the_mean_size": 4.8, "mean_absolute_difference_in_changes_between_members_as_percent_of_their_mean_size": 16.6}}}]}